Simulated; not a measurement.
{"formula": "W13Mo3", "space_group": "Amm2", "property": "plasma frequency and Fermi velocity", "method": {"name": "r²SCAN", "program": "The DFT code and BoltzTraP2 26.3.1", "known_error": "In our tests on 28 metals, its plasma frequencies missed the measured ones by 13% in the median and were mostly too high, most of all in the magnets Fe and FeSn, at 1.7 and 2.6 times the measured."}, "notes": ["BoltzTraP2 interpolated the bands from 6525 irreducible k-points. The sums over the Fermi surface are at 300 K, without spin–orbit coupling. The plasma frequency is Drude's, unscreened. All electrons are taken to have one mean free path λ, which isn't calculated. Correlations that make electrons heavier are left out."], "structure": {"cell": {"a": 6.332, "b": 8.953, "c": 8.953}, "sites": [["W", "2a", 0, 0, 0], ["W", "2a", 0, 0, 0.4991], ["W", "2b", 0.5, 0, 0.4993], ["W", "4c", 0.2501, 0, 0.7498], ["W", "4d", 0, 0.2497, 0.2496], ["W", "4e", 0.5, 0.2496, 0.2496], ["W", "8f", 0.2502, 0.2498, 0.9996], ["Mo", "2b", 0.5, 0, 0.9998], ["Mo", "4c", 0.2502, 0, 0.2495]], "relaxed_in": "r²SCAN", "starting_structure": "a calculated one from the Alexandria database"}, "values": {"plasma_frequency_eV": 6.83, "rms_fermi_velocity_1e5_m_per_s": 8.54, "resistivity_times_mean_free_path_1e-16_ohm_m2": 10.1, "lowest_plasma_frequency_eV": 6.83, "highest_plasma_frequency_eV": 6.84, "resistivity_times_mean_free_path_along_best_axis_1e-16_ohm_m2": 10.1, "resistivity_times_mean_free_path_along_worst_axis_1e-16_ohm_m2": 10.1}, "ground_state": {"method": "r²SCAN", "program": "dft", "energy_above_hull_meV_per_atom": 3, "magnetic_order": "none"}, "notes_on_the_results": {"notes": ["The plasma frequency is 6.84 eV along a, 6.83 along b and 6.83 along c, with a root mean square of 6.83. On their own k-mesh, these sums have 0.39 states per eV and atom at the Fermi level."]}, "run_times": {"this_property": ["r²SCAN single point with band energies, 23 runs (16 atoms, 200 k-points): from 13 s (bands at 63 k-points) to 2.2 min (bands at 603 k-points) on 16 vCPUs, summing to 25 min.", "BoltzTraP2, band interpolation and Boltzmann transport, 5 runs (16 atoms, 13 bands): from 10 s (63 irreducible k-points) to 39 s (2,410 irreducible k-points) on 4 vCPUs (Intel Xeon), summing to 92 s.", "BoltzTraP2, band interpolation and Boltzmann transport (16 atoms, 13 bands, 6,525 irreducible k-points): 2.7 min on 32 vCPUs (AMD EPYC).", "Together these used 8.3 vCPU-hours."]}}